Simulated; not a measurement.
{"formula": "Ba2W2N5", "space_group": "C2/m", "property": "Bader charges", "method": {"name": "r²SCAN, with Bader's analysis of the density", "program": "our DFT code", "known_error": "In our tests on over 100 crystals, our DFT code's and VASP's mean charges of an element differed by 0.01 e in the median, and by about 0.3 e at most, in perchlorates, where our DFT code's match a calculation with all the electrons."}, "notes": ["Sites are numbered by element in the order of the structure's list, and are given only where an element's atoms differ by 0.05 e or more.", "A Bader charge is not an oxidation state: in a salt it's usually smaller, and in an alloy it also counts how the atoms share the space.", "Our own script averages the atoms' charges, and gives any maximum of the density on a bond between two like atoms of a non-metal or metalloid to those atoms.", "Electrons between the atoms, as in an electride, count as an atom's unless the density has a maximum there.", "The values leave out spin–orbit coupling."], "values": {"mean_charges_e": {"Ba": 1.47, "W": 2.33, "N": -1.52}, "charges_of_unlike_sites_e": {"N1": -1.56, "N2": -1.44, "N3": -1.58}, "mean_basin_volumes_Å3": {"Ba": 24.8, "W": 11.7, "N": 15.7}}, "structure": {"cell": {"a": 11.655, "b": 3.967, "c": 6.672, "beta": 100.43}, "sites": [["Ba", "4i", 0.4112, 0, 0.6791], ["W", "4i", 0.1486, 0, 0.9007], ["N", "2a", 0, 0, 0], ["N", "4i", 0.1231, 0, 0.6292], ["N", "4i", 0.3235, 0, 0.0252]], "relaxed_in": "r²SCAN", "starting_structure": "a calculated one from the Alexandria database"}, "ground_state": {"method": "r²SCAN", "program": "our DFT code", "energy_above_hull_meV_per_atom": 0, "magnetic_order": "none"}, "run_times": {"this_property": ["Our DFT code, r²SCAN single point with Bader charges (9 atoms, 648 k-points): 10 s on 16 vCPUs (AMD EPYC)."]}}